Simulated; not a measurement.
{"formula": "C6H7ClINO4", "space_group": "P-1", "property": "Bader charges", "method": {"name": "r²SCAN+rVV10, with Bader's analysis of the density", "program": "our DFT code", "known_error": "In our tests on over 100 crystals, our DFT code's and VASP's mean charges of an element differed by 0.01 e in the median, and by about 0.3 e at most, in perchlorates, where our DFT code's match a calculation with all the electrons."}, "notes": ["Sites are numbered by element in the order of the structure's list, and are given only where an element's atoms differ by 0.05 e or more.", "A Bader charge is not an oxidation state: in a salt it's usually smaller, and in an alloy it also counts how the atoms share the space.", "Our own script averages the atoms' charges, and gives any maximum of the density on a bond between two like atoms of a non-metal or metalloid to those atoms.", "The values leave out spin–orbit coupling.", "The remaining notes are on the crystal's structure and ground state.", "In a crystal of molecules, the gap in r²SCAN+rVV10 was typically 35 to 45% narrower than by G₀W₀ in our tests.", "With spin–orbit coupling a gap in r²SCAN+rVV10 is usually too narrow, so it needn't be nearer the real one than the gap without."], "values": {"mean_charges_e": {"C": 0.01, "H": 0.27, "O": -1.05, "N": -1.16, "I": 0.14, "Cl": 3.31}, "charges_of_unlike_sites_e": {"C1": 0.24, "C2": 0.01, "C3": 0.02, "C4": 0.01, "C5": -0.26, "C6": 0.03, "H1": 0.07, "H2": 0.51, "H3": 0.1, "H4": 0.51, "H5": 0.5, "H6": 0.08, "H7": 0.09}, "mean_basin_volumes_Å3": {"C": 10.9, "H": 4.6, "O": 16.2, "N": 12.4, "I": 43.1, "Cl": 5.3}}, "structure": {"cell": {"a": 4.871, "b": 7.182, "c": 13.377, "alpha": 87.95, "beta": 87.64, "gamma": 74.18}, "sites": [["C", "2i", 0.0201, 0.2565, 0.2025], ["C", "2i", 0.0385, 0.873, 0.7265], ["C", "2i", 0.0563, 0.1295, 0.3698], ["C", "2i", 0.1701, 0.3877, 0.2241], ["C", "2i", 0.206, 0.2606, 0.3927], ["C", "2i", 0.2651, 0.3896, 0.3205], ["H", "2i", 0.0107, 0.0283, 0.4254], ["H", "2i", 0.0893, 0.2401, 0.0486], ["H", "2i", 0.1553, 0.9751, 0.745], ["H", "2i", 0.1666, 0.8577, 0.9079], ["H", "2i", 0.223, 0.6168, 0.9184], ["H", "2i", 0.2073, 0.4908, 0.1676], ["H", "2i", 0.3805, 0.4924, 0.3384], ["O", "2i", 0.2016, 0.8259, 0.0951], ["O", "2i", 0.3289, 0.3381, 0.9585], ["O", "2i", 0.4294, 0.0214, 0.8937], ["O", "2i", 0.4395, 0.289, 0.7859], ["N", "2i", 0.0774, 0.7456, 0.8994], ["I", "2i", 0.3306, 0.2677, 0.5403], ["Cl", "2i", 0.5002, 0.204, 0.884]], "relaxed_in": "r²SCAN+rVV10", "starting_structure": "a measured one from the Crystallography Open Database"}, "ground_state": {"method": "r²SCAN+rVV10", "program": "our DFT code", "energy_above_hull_meV_per_atom": 599, "magnetic_order": "none"}, "notes_on_the_results": {"notes": ["The remaining notes are on the crystal's structure and ground state.", "Its volume ends 6% smaller than in the measured structure from which it began. The calculation leaves out thermal and zero-point expansion."]}, "run_times": {"this_property": ["Our DFT code, r²SCAN+rVV10 single point with Bader charges (40 atoms, 96 k-points): 35 s on 16 vCPUs (AMD EPYC)."]}}